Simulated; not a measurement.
{"formula": "ZnNi(CN)4", "space_group": "P4_2/mcm", "property": "spin–orbit splittings at the band edges", "method": {"name": "r²SCAN with spin–orbit coupling", "program": "dft", "known_error": "In our tests on 11 semiconductors with no atom heavier than tellurium, r²SCAN's split-off energies were typically 5% under the measured ones (in Carrier and Wei, arXiv:cond-mat/0403409), while its gaps are usually too narrow, and its spin splittings have had only one test against measurement (Sakano et al., arXiv:1205.3005)."}, "notes": ["The bands, and so the gap, were made self-consistent with spin–orbit coupling, with no atom moved.", "The crystal has an inversion, which with time reversal keeps every level twofold, so no band's spins are split.", "The remaining notes are on the crystal's structure and ground state.", "The gap in r²SCAN is typically 20 to 30% too narrow, by our tests."], "structure": {"cell": {"a": 5.231, "c": 12.982}, "sites": [["Zn", "2b", 0, 0, 0.25], ["Ni", "2c", 0.5, 0.5, 0], ["C", "8o", 0.3242, 0.3242, 0.0989], ["N", "8o", 0.2108, 0.2108, 0.1603]], "relaxed_in": "r²SCAN", "starting_structure": "a calculated one from the Open Quantum Materials Database"}, "values": {"r²SCAN_gap_without_the_coupling_eV": 3.43, "r²SCAN_gap_with_the_coupling_eV": 3.41, "valence_top_at": "M", "conduction_bottom_at": "Z", "valence_spin_splitting_meV": 0, "valence_spin_splitting_coefficient_α_eV_Å": 0, "conduction_spin_splitting_meV": 0, "conduction_spin_splitting_coefficient_α_eV_Å": 0}, "ground_state": {"method": "r²SCAN", "program": "dft", "energy_above_hull_meV_per_atom": 239, "magnetic_order": "none"}, "notes_on_the_results": {"notes": ["Without the coupling, neither edge is a threefold level that lies clear of the other bands, so no split-off energy is given."]}, "run_times": {"this_property": ["r²SCAN+SOC single point with band energies (20 atoms, 32 k-points, with a search for the band edges over many further k-points): 9 s on 16 vCPUs (AMD EPYC)."]}}